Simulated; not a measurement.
{"material": "amorphous Zn₅₂Sn₃₇W₁₁ oxide", "family": "amorphous oxide semiconductors", "design": {"base": "Zn", "second": "W", "second_percent": 11, "third": "Sn", "third_percent": 37, "fourth": null, "fourth_percent": 0}, "nominal_atomic_percent": {"O": 61.39, "Sn": 14.29, "W": 4.25, "Zn": 20.08}, "method": "One cell of this glass, which learned potentials quenched from the melt and DFT then relaxed. One cell's values scatter about the glass's. Springs kept the hot anions from pairing. So fast a quench leaves more disorder than a real glass has, and the composition may really crystallise or unmix. VASP then calculated the cells in r²SCAN+rVV10 at one k-point, without spin. A cell counts as relaxed if no force is over 0.15 eV/Å. A learned potential proposes how the ions follow a strain or a field, and directions in which it slides are pinned. That can leave one cell's modulus a fifth too high. The moduli are Voigt's averages, an upper bound. Neighbours are counted within 1.32 times the cation's usual distance to its three nearest anions, and their means are over the cations. The mean bond length averages each kind of bond's median. The formation energy is from the elements' crystals and molecules, whose runs had their own cutoff and k-meshes, with no correction. The electrons' responses are plain r²SCAN's. ε∞ is from our DFT code, by perturbation theory on a 3×3×3 mesh, with the cells as VASP had relaxed them. The ions' part of κ is VASP's, with Born charges from a finite field at one k-point. The spectrum is VASP's, of independent electrons on a 3×3×3 mesh, with the empty bands raised by HSE06's shift. Tauc's line is fitted where α is 30,000 to 200,000 per cm, and no gap is given where it ends well below the cells' lowest transitions. The index is at 633 nm, from our DFT code's ε∞, with that spectrum's dispersion.", "check_against_measurements": {"summary": "Against measurements on dense films and bulk glasses of oxides and oxynitrides, this method's mean error, and its root-mean-square error in a change, were: density 1% low and 5% (45 cases); Young's modulus 18% low and 21% (29 cases); index 1% high and 3% (34 cases); dielectric constant κ 3% low and 37% (76 cases); Tauc gap 13% low and 23% (31 cases, and 1 with no value). Over amorphous materials of all sorts, they were 1% high and 2% for 50 bond lengths, and 1% high and 13% for 53 coordination numbers. No formation energy or thermal conductivity was compared. Those cases had ε∞ from VASP's finite field at one k-point, so the index and κ with our DFT code's ε∞ haven't been compared with measurements.", "properties": {"density": {"bar": "met", "least_change_taken_as_resolved": "12%"}, "Young's modulus": {"bar": "missed, with an error in a change of 21% (23% among films), against a bar of 11% and 64% for predicting no change", "least_change_taken_as_resolved": "26%"}, "refractive index": {"bar": "missed, with an error in a change of 4.1% among films, against a bar of 3.5% and 19% for predicting no change", "least_change_taken_as_resolved": "7%"}, "dielectric constant κ": {"bar": "missed, with an error in a change of 37% (45% among films), against a bar of 15% and 90% for predicting no change", "least_change_taken_as_resolved": "57%"}, "mean bond length": {"bar": "missed, with an error in a change of 2.7% among films, against a bar of 2% and 22% for predicting no change", "least_change_taken_as_resolved": "4%"}, "mean coordination number": {"bar": "missed, with an error in a change of 13% (15% among films), against a bar of 10% and 69% for predicting no change", "least_change_taken_as_resolved": "17%"}}}, "atoms_in_the_cell": {"O": 60, "Sn": 14, "W": 4, "Zn": 20}, "density_g_per_cm3": 6.441, "youngs_modulus_gpa": 116.99, "mean_coordination": 5.237, "mean_bond_length_angstrom": 2.022, "formation_energy_ev_per_atom": -1.771, "static_dielectric_constant": 15.323, "refractive_index": 2.123, "tauc_gap_ev": 3.082, "bulk_modulus_gpa": 119.753, "shear_modulus_gpa": 43.745, "electronic_dielectric_constant": 4.297, "hse06_gap_between_levels_at_gamma_ev": 2.695, "failures": [], "structure_from_the_learned_potential": {"cubic_cell_side_angstrom": 10.651, "positions_angstrom": {"O": [[1.51, 3.31, 1.977], [6.847, 9.015, 9.617], [2.154, 0.189, 9.224], [4.941, 6.965, 1.735], [9.332, 2.572, 2.202], [0.418, 4.797, 7.184], [0.505, 0.11, 3.773], [6.058, 2.882, 5.608], [1.983, 5.773, 1.264], [0.884, 2.852, 4.631], [8.449, 3.978, 5.293], [7.939, 5.519, 2.022], [9.439, 9.973, 9.349], [6.588, 3.504, 2.748], [2.615, 6.447, 7.147], [3.288, 9.168, 3.069], [7.083, 3.852, 7.786], [6.03, 9.323, 4.312], [0.949, 5.883, 9.339], [2.485, 6.151, 3.84], [6.241, 8.424, 7.041], [9.906, 2.314, 7.457], [10.578, 8.04, 3.287], [6.356, 3.458, 0.055], [8.641, 9.775, 4.741], [6.716, 9.192, 1.694], [1.49, 3.314, 9.58], [1.726, 8.53, 0.944], [1.331, 0.671, 1.39], [10.399, 10.307, 6.88], [3.552, 2.247, 10.51], [4.67, 1.33, 2.138], [7.814, 6.312, 6.307], [9.048, 9.967, 2.031], [3.905, 9.534, 7.105], [4.186, 7.886, 9.37], [3.728, 3.36, 4.201], [4.244, 4.408, 1.951], [6.522, 6.225, 10.395], [5.933, 5.441, 4.688], [4.443, 10.046, 0.283], [7.274, 1.0, 0.27], [9.759, 1.715, 9.84], [7.693, 0.602, 7.6], [1.914, 9.155, 5.497], [10.077, 5.359, 3.451], [5.447, 5.656, 7.359], [7.072, 0.93, 3.409], [0.002, 7.447, 5.892], [5.227, 1.176, 8.678], [3.308, 3.364, 7.182], [2.001, 1.197, 6.893], [9.113, 7.005, 8.737], [9.645, 7.17, 0.964], [4.316, 7.546, 5.343], [4.095, 0.882, 4.888], [1.254, 8.442, 8.49], [9.114, 4.297, 10.256], [7.919, 7.619, 3.6], [3.794, 4.885, 9.612]], "Sn": [[10.541, 9.291, 4.984], [5.405, 2.225, 3.777], [4.429, 7.411, 7.402], [8.333, 2.678, 0.401], [0.182, 6.874, 7.785], [1.885, 9.957, 7.408], [2.324, 4.756, 8.232], [5.301, 1.377, 0.197], [5.54, 8.196, 0.269], [2.707, 2.354, 5.514], [4.014, 9.502, 4.871], [2.828, 4.039, 0.571], [0.475, 1.856, 2.834], [6.016, 5.089, 1.462]], "W": [[9.265, 6.803, 2.723], [7.521, 9.877, 3.251], [6.922, 4.774, 6.149], [9.386, 0.638, 8.116]], "Zn": [[2.995, 7.369, 2.226], [8.37, 3.872, 3.362], [1.109, 1.455, 10.286], [2.726, 9.123, 10.041], [3.271, 1.809, 8.544], [5.731, 10.0, 8.196], [3.25, 10.636, 1.863], [4.151, 5.237, 3.965], [1.297, 4.949, 2.963], [8.491, 6.082, 10.326], [2.003, 7.086, 5.376], [10.314, 3.739, 8.883], [8.184, 9.874, 0.217], [0.39, 9.591, 1.924], [6.293, 2.082, 7.327], [7.641, 7.844, 8.091], [5.733, 4.772, 9.121], [10.224, 3.555, 5.935], [0.911, 6.967, 0.212], [6.422, 7.505, 5.103]]}}, "structure_relaxed_by_dft": {"cubic_cell_side_angstrom": 10.634, "positions_angstrom": {"O": [[1.522, 3.291, 1.986], [6.84, 8.985, 9.604], [2.147, 0.191, 9.213], [4.928, 6.95, 1.739], [9.317, 2.554, 2.212], [0.433, 4.785, 7.158], [0.54, 0.114, 3.779], [6.045, 2.885, 5.595], [1.973, 5.759, 1.255], [0.88, 2.844, 4.627], [8.431, 3.969, 5.3], [7.902, 5.55, 2.056], [9.409, 9.926, 9.316], [6.587, 3.494, 2.724], [2.615, 6.441, 7.132], [3.271, 9.156, 3.061], [7.087, 3.852, 7.783], [6.015, 9.335, 4.308], [0.951, 5.869, 9.321], [2.474, 6.148, 3.828], [6.236, 8.419, 7.028], [9.85, 2.317, 7.46], [10.579, 8.016, 3.282], [6.353, 3.449, 0.048], [8.647, 9.809, 4.732], [6.707, 9.17, 1.697], [1.486, 3.304, 9.552], [1.724, 8.512, 0.936], [1.32, 0.664, 1.378], [10.393, 10.301, 6.861], [3.545, 2.24, 10.498], [4.658, 1.315, 2.138], [7.816, 6.316, 6.294], [9.044, 9.952, 2.035], [3.9, 9.527, 7.098], [4.173, 7.853, 9.363], [3.714, 3.368, 4.185], [4.241, 4.391, 1.942], [6.518, 6.216, 10.378], [5.926, 5.427, 4.674], [4.433, 10.024, 0.278], [7.261, 0.985, 0.282], [9.727, 1.683, 9.827], [7.657, 0.574, 7.578], [1.916, 9.148, 5.49], [10.055, 5.34, 3.446], [5.441, 5.647, 7.342], [7.054, 0.948, 3.409], [10.623, 7.441, 5.877], [5.226, 1.184, 8.669], [3.326, 3.371, 7.164], [1.985, 1.218, 6.888], [9.107, 6.974, 8.711], [9.621, 7.173, 0.964], [4.315, 7.534, 5.327], [4.085, 0.888, 4.886], [1.253, 8.431, 8.469], [9.13, 4.284, 10.289], [7.917, 7.64, 3.631], [3.795, 4.874, 9.599]], "Sn": [[10.534, 9.278, 4.968], [5.39, 2.233, 3.762], [4.424, 7.407, 7.39], [8.318, 2.662, 0.414], [0.193, 6.861, 7.762], [1.884, 9.957, 7.395], [2.326, 4.748, 8.217], [5.291, 1.366, 0.201], [5.528, 8.184, 0.273], [2.71, 2.36, 5.508], [4.002, 9.491, 4.86], [2.812, 4.026, 0.569], [0.479, 1.844, 2.83], [6.006, 5.085, 1.45]], "W": [[9.239, 6.794, 2.727], [7.506, 9.873, 3.254], [6.904, 4.782, 6.14], [9.357, 0.625, 8.099]], "Zn": [[2.974, 7.361, 2.214], [8.361, 3.846, 3.379], [1.083, 1.445, 10.261], [2.711, 9.096, 10.011], [3.27, 1.808, 8.538], [5.754, 9.999, 8.181], [3.223, 10.618, 1.844], [4.146, 5.246, 3.939], [1.281, 4.94, 2.959], [8.485, 6.069, 10.299], [1.996, 7.08, 5.359], [10.284, 3.741, 8.866], [8.183, 9.844, 0.221], [0.394, 9.563, 1.917], [6.294, 2.085, 7.311], [7.634, 7.827, 8.079], [5.731, 4.742, 9.103], [10.199, 3.536, 5.926], [0.879, 6.951, 0.217], [6.437, 7.513, 5.094]]}}, "run_times": ["r²SCAN response to a field in our DFT code, 4 runs (98 to 102 atoms): 31 to 40 s each on one H100."]}